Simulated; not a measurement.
{"formula": "SnSb2Te4", "space_group": "R-3m", "property": "large polarons", "method": {"name": "r²SCAN+rVV10, by Fröhlich's model and Feynman's solution of it, from the band masses, the Born charges and the vibrations at Γ, with the response to a field in r²SCAN", "program": "dft", "known_error": "In our tests on six simple semiconductors and halides, the electrons' coupling lay within 20% of the value that follows from measurements in five (listed by Devreese, arXiv:cond-mat/0004497) and was half of it in CuCl (whose measured phonon we took from memory), and holes, edges of d or f bands and compounds of Pb, Bi or Po weren't tested."}, "notes": ["Spin–orbit coupling is left out. Where the edge is made of the p, d or f levels of Sn or Sb or Te, it can change a mass severalfold, and the other values change with the mass.", "Masses are in electron masses, at the polar phonons' energy from each band edge, and α is the Fröhlich coupling. The model leaves out short-range forces, which can trap a carrier whatever its α.", "Here k is in the reciprocal vectors of the cell that is given.", "The remaining notes are on the crystal's structure and ground state.", "Without spin–orbit coupling, a narrow gap in r²SCAN+rVV10 of a compound of Sb, Te, Hg or Tl can be too wide as well as too narrow.", "With spin–orbit coupling a gap in r²SCAN+rVV10 is usually too narrow, so it needn't be nearer the real one than the gap without."], "caution": "Some of these results are doubtful; see the notes after them.", "values": {"electron_frohlich_coupling": null, "electron_polaron_binding_meV": null, "electron_polaron_mass_m_e": null, "hole_frohlich_coupling": 0.189, "hole_polaron_binding_meV": 2.8, "hole_polaron_mass_m_e": 0.092, "mean_longitudinal_polar_phonon_meV": 15}, "structure": {"cell": {"a": 4.337, "c": 41.917}, "sites": [["Sn", "3a", 0, 0, 0], ["Sb", "6c", 0, 0, 0.4254], ["Te", "6c", 0, 0, 0.1317], ["Te", "6c", 0, 0, 0.2884]], "relaxed_in": "r²SCAN+rVV10", "starting_structure": "a calculated one from the Materials Project"}, "ground_state": {"method": "r²SCAN+rVV10", "program": "dft", "energy_above_hull_meV_per_atom": 1, "magnetic_order": "none"}, "notes_on_the_results": {"notes": ["ε∞ is 41.07 and ε₀ is 285, and 1/ε∞ − 1/ε₀, as a mean over directions, is 0.0201. The longitudinal polar modes that screen most lie between 11 and 17 meV.", "Electrons, at a point near k = (0, 0.07, 0.4): the conductivity mass is 0.098, and α uses ⟨√m⟩² = 0.11. Summed over the polar modes, α is 0.20, and with a mean phonon of 15 meV the length √(ħ/2mω) is 48.4 Å. The polaron is bound by 3.0 meV, and its mass is 0.10. With the band's anisotropy, the coupling is taken to add to the polaron's mass as α = 0.23 would in a round band. By direction and band, the masses run from about 0.055 to 0.28 or more, so one mass stands for them only roughly. None of these numbers for the electrons counts as a value, since in r²SCAN+rVV10 another valley at the zone-boundary point k = (0, 0, 1.5), or a flat stretch of the band, lies within 0.05 eV of their edge, and the model leaves that out.", "Holes, at the zone-boundary point k = (0, 0, 1.5): the conductivity mass is 0.088, and α uses ⟨√m⟩² = 0.095. Summed over the polar modes, α is 0.19, and with a mean phonon of 15 meV the length √(ħ/2mω) is 52.2 Å. The polaron is bound by 2.8 meV, and its mass is 0.092. By direction and band, the masses run from about 0.068 to 0.21 or more, so one mass stands for them only roughly.", "With so narrow a calculated gap, ε∞ and a light band's mass can be far off, and the polarons' values with them.", "Spin–orbit coupling closes the gap in r²SCAN+rVV10, so these values, which leave it out, may be far off."]}, "run_times": {"this_property": ["r²SCAN+rVV10 finite-difference Γ-point phonons with their ground state, 2 runs (7 atoms): 40 s (196 k-points) and 1.8 min (784 k-points) on 16 vCPUs.", "r²SCAN DFPT permittivity and Born charges with their ground state (7 atoms, 196 k-points, 1,323-point k-mesh for the density and further k-points of its own for the field's response): 3.8 min on 16 vCPUs (AMD EPYC).", "r²SCAN+rVV10 single point with band energies (7 atoms, 98 k-points, bands at 197 k-points): 8 s on 16 vCPUs (AMD EPYC).", "r²SCAN+rVV10 single point with band energies, 6 runs (7 atoms, 98 k-points): from 6 s (bands at 1 k-point) to 12 s (bands at 56 k-points) on 4 vCPUs (AMD EPYC), summing to 52 s.", "Together these used 1.7 vCPU-hours."]}}